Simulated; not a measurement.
{"formula": "C9H18B10", "space_group": "P-1", "property": "refractive index and optical absorption", "method": {"name": "r²SCAN+rVV10 by independent particles, moved to HSE06's gap, without excitons, local fields, phonons or spin–orbit coupling", "program": "dft", "known_error": "In our tests on three crystals of molecules or rare-gas atoms the refractive index was 6 to 9% too high, partly because their relaxed cells are denser than the measured ones."}, "notes": ["The onsets rest on HSE06's gap, which is too narrow in such crystals, and leave out excitons, which lower a real edge and so take back much of that error, or reverse it. In our two tests, that gap lay 0.3 and 0.4 eV above the measured edge of absorption.", "Coordinates of k are in the reciprocal axes of the conventional cell.", "The remaining notes are on the crystal's structure and ground state.", "In a crystal of molecules, the gap in r²SCAN+rVV10 was typically 35 to 45% narrower than by G₀W₀ in our tests."], "values": {"refractive_index_at_long_wavelengths": 1.78, "electronic_permittivity": 3.19, "refractive_index_at_589_nm": 1.82, "refractive_index_at_589_nm_by_polarisation": {"at 41° from b": 1.72, "at 21° from a": 1.86, "at 36° from c": 1.88}, "birefringence_at_long_wavelengths": 0.138, "birefringence_at_589_nm": 0.158, "abbe_number": 30, "onset_of_direct_absorption_at_1_per_μm_eV": 4.51, "onset_above_band_gap_eV": 0.02, "onset_of_direct_absorption_at_10_per_μm_eV": 4.53, "direct_absorption_at_589_nm_per_μm": 0, "efficiency_of_an_ideal_solar_cell_0.5_μm_thick_by_direct_absorption_percent": 0.0}, "structure": {"cell": {"a": 6.557, "b": 10.101, "c": 10.318, "alpha": 89.3, "beta": 74.73, "gamma": 83.9}, "sites": [["C", "2i", 0.0002, 0.2267, 0.2912], ["C", "2i", 0.0483, 0.3383, 0.357], ["C", "2i", 0.1009, 0.1856, 0.1642], ["C", "2i", 0.2491, 0.2715, 0.074], ["C", "2i", 0.2458, 0.3808, 0.3351], ["C", "2i", 0.2882, 0.2441, 0.9232], ["C", "2i", 0.3443, 0.2091, 0.6179], ["C", "2i", 0.4354, 0.3205, 0.2434], ["C", "2i", 0.4425, 0.2588, 0.1266], ["H", "2i", 0.0033, 0.3608, 0.6523], ["H", "2i", 0.0378, 0.0697, 0.6805], ["H", "2i", 0.075, 0.6178, 0.558], ["H", "2i", 0.0744, 0.0911, 0.1266], ["H", "2i", 0.1025, 0.7521, 0.0543], ["H", "2i", 0.1218, 0.8312, 0.6504], ["H", "2i", 0.1436, 0.4802, 0.8922], ["H", "2i", 0.1768, 0.3749, 0.0925], ["H", "2i", 0.1994, 0.0047, 0.9371], ["H", "2i", 0.2653, 0.4556, 0.4043], ["H", "2i", 0.2622, 0.7947, 0.4071], ["H", "2i", 0.3626, 0.1975, 0.5112], ["H", "2i", 0.3696, 0.911, 0.1158], ["H", "2i", 0.4055, 0.6161, 0.1423], ["H", "2i", 0.4348, 0.4453, 0.5969], ["H", "2i", 0.4162, 0.677, 0.7286], ["H", "2i", 0.4131, 0.7985, 0.93], ["H", "2i", 0.4923, 0.9725, 0.6449], ["B", "2i", 0.0663, 0.2381, 0.8671], ["B", "2i", 0.1275, 0.3081, 0.7059], ["B", "2i", 0.1481, 0.1329, 0.7234], ["B", "2i", 0.2135, 0.3777, 0.8351], ["B", "2i", 0.2473, 0.0937, 0.8637], ["B", "2i", 0.3868, 0.3585, 0.6732], ["B", "2i", 0.4207, 0.0751, 0.7014], ["B", "2i", 0.4316, 0.7852, 0.3292], ["B", "2i", 0.4852, 0.3199, 0.8148], ["B", "2i", 0.4942, 0.8559, 0.1681]], "relaxed_in": "r²SCAN+rVV10", "starting_structure": "a measured one from the Crystallography Open Database"}, "ground_state": {"method": "r²SCAN+rVV10", "program": "dft", "energy_above_hull_meV_per_atom": 133, "magnetic_order": "none"}, "notes_on_the_results": {"notes": ["Every transition is moved up by 0.80 eV, which makes the least direct gap 4.51 eV, as in HSE06. The band gap in HSE06 is 4.49 eV, and without phonons nothing is absorbed between the two.", "The transition across r²SCAN+rVV10's least direct gap, at the zone-boundary point k = (0.5, 0.5, 0.5), is weak: its Kane energy 2|p|²/m is 0.68 eV, as a mean over polarisations. The first transition at that point whose mean Kane energy is 1 eV or more lies 0.72 eV higher. But absorption is strong just above that gap, so the transition across the least direct gap doesn't describe the edge.", "Some polarisation reaches 1 per μm at 4.51 eV, and each has done so by 5.57 eV. But they don't all reach it at once until 5.78 eV.", "Up to 12 eV, the mean ε₂, smoothed by 0.1 eV, has 6 peaks, of which the lowest in energy and the most prominent are 2.2 at 4.6 eV, 2.3 at 5.3 eV, 5.7 at 8.2 eV and 2.9 at 8.9 eV."]}, "run_times": {"this_property": ["HSE06 single point with band energies (74 atoms, 12 k-points, bands at 7 k-points): 19 s on 32 vCPUs (AMD EPYC).", "r²SCAN+rVV10 single point with independent-particle optics (74 atoms, 32 k-points, 251 bands, k·p interpolation between the k-points): 70 s on 16 vCPUs (Intel Xeon).", "r²SCAN+rVV10 single point with independent-particle optics (74 atoms, 32 k-points, 1 k-point for the optics, 108 empty bands): 32 s on 16 vCPUs (AMD EPYC).", "Together these used 37 vCPU-minutes."]}}